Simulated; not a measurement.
{"material": "amorphous La₀.₉Y₀.₁O₁.₅ on Si", "family": "amorphous insulators on silicon, germanium and other cubic channels", "design": {"channel": "Si", "host": "La", "guest": "Y", "share": 0.1, "nitrogen": 0}, "what": "one cell of amorphous La₀.₉Y₀.₁O₁.₅", "formula": "La34Y4O57", "method": "Quenched from the melt with the learned potential PET-MAD, which also gave the vibrations, and relaxed with its cell in r²SCAN (our DFT code). The gap with vibrations is from one snapshot, so its difference from the gap at rest is noisy. A gap is at Γ. It passes over one filled level for every 20 anions, and up to as many empty ones that are spread over fewer than ten atoms. The optical permittivity is from r²SCAN in VASP.", "check_against_measurements": {"summary": "This method failed its check, against internal photoemission from one group on 12 channels and photoemission from seven groups on silicon. Between channels, a change in the insulator's conduction edge over the channel's valence edge was 0.68 eV off (root mean square), where 0.5 was allowed and predicting no change gives 0.70. A change of insulator was 0.69 eV off for electrons, against 0.64, and 0.87 for holes, against 0.92. Without silica, both were about twice as far off as predicting no change. Against internal photoemission, the conduction edges of insulators other than silica lay 0.5 eV too low on silicon, on average, and 0.5 eV too high on germanium. Barriers for holes were 0.7 eV too high on average, and Al₂O₃'s and HfO₂'s on silicon 0.9 to 2.3 eV too high. Nine of the alloy channels weren't compared, SiGe among them. The channel's gap, which the barrier for electrons subtracts, is unchecked, as are the density, the permittivity and the bonds.", "properties": {}}, "caveats": ["By our own rule, a cell is partly crystallised if its cations' strongest Bragg peak is over half a perfect crystal's. Glassy ones have 0.15 to 0.4 of it, and some lie between.", "The hybrid's gaps of these glasses can miss those of real films by about 2 eV either way. Silica's is 9.9 eV against a measured 8.9 (Afanas'ev and Stesmans, 2000)."], "quench_ps": 13.8, "partly_crystallised": true, "density_g_cm3": 6.006, "optical_permittivity_zz": 4.214, "gap_ev": {"r2scan": 3.728, "hse06": 4.73, "dielectric_dependent_pbe0": 5.358, "dielectric_dependent_pbe0_with_vibrations": 5.384}, "cations": {"La": {"anions_around": 6.206, "median_bond_angstrom": 2.456}, "Y": {"anions_around": 5.75, "median_bond_angstrom": 2.267}}, "largest_force_left_ev_angstrom": 0.022, "structure_from_learned_potential": {"lattice_angstrom": [[11.774, 0.0, 0.0], [0.0, 11.774, 0.0], [0.0, 0.0, 11.774]], "sites_fractional": [["La", 0.587, 0.6755, 0.2525], ["La", 0.719, 0.8456, 0.4962], ["O", 0.4526, 0.5643, 0.3532], ["La", 0.3047, 0.6492, 0.9503], ["O", 0.8952, 0.955, 0.718], ["O", 0.0731, 0.3149, 0.059], ["O", 0.5017, 0.2197, 0.7901], ["La", 0.9013, 0.6495, 0.7185], ["O", 0.7089, 0.0523, 0.5233], ["La", 0.8685, 0.6192, 0.3666], ["O", 0.0457, 0.0849, 0.1661], ["O", 0.2127, 0.8012, 0.8935], ["La", 0.2549, 0.8408, 0.7089], ["O", 0.1581, 0.2486, 0.7453], ["O", 0.3929, 0.0099, 0.6556], ["O", 0.1382, 0.3144, 0.4469], ["O", 0.975, 0.5591, 0.2081], ["O", 0.2775, 0.4647, 0.8816], ["O", 0.2987, 0.0495, 0.2016], ["Y", 0.8046, 0.8824, 0.8742], ["La", 0.0748, 0.8843, 0.0022], ["O", 0.4354, 0.724, 0.7898], ["La", 0.1024, 0.4242, 0.2555], ["O", 0.9466, 0.7554, 0.9039], ["La", 0.2048, 0.1557, 0.5347], ["O", 0.5321, 0.4681, 0.9194], ["La", 0.0981, 0.3894, 0.8626], ["O", 0.7282, 0.7924, 0.0322], ["O", 0.6679, 0.6331, 0.4529], ["Y", 0.2014, 0.1715, 0.1002], ["La", 0.8447, 0.1468, 0.4013], ["La", 0.9725, 0.3669, 0.5737], ["La", 0.5197, 0.1663, 0.5676], ["La", 0.3888, 0.4044, 0.0641], ["O", 0.9221, 0.9654, 0.368], ["O", 0.6775, 0.025, 0.8383], ["O", 0.2463, 0.5424, 0.1206], ["La", 0.1633, 0.5951, 0.5563], ["O", 0.7342, 0.2893, 0.0064], ["O", 0.2144, 0.5369, 0.3677], ["O", 0.3524, 0.227, 0.9896], ["La", 0.2941, 0.6707, 0.2588], ["La", 0.0295, 0.0985, 0.7964], ["La", 0.0057, 0.9121, 0.5552], ["O", 0.7894, 0.5609, 0.8923], ["O", 0.6974, 0.7726, 0.7623], ["O", 0.9575, 0.8285, 0.1586], ["La", 0.8726, 0.648, 0.061], ["O", 0.3045, 0.747, 0.5299], ["O", 0.0886, 0.7556, 0.6538], ["O", 0.538, 0.0479, 0.1447], ["O", 0.8212, 0.4777, 0.6504], ["O", 0.9065, 0.012, 0.969], ["La", 0.6012, 0.6518, 0.9044], ["La", 0.4166, 0.4047, 0.7471], ["Y", 0.44, 0.1701, 0.2556], ["O", 0.7953, 0.1567, 0.2095], ["O", 0.2963, 0.3027, 0.2257], ["O", 0.9071, 0.2629, 0.8213], ["O", 0.5329, 0.2946, 0.1431], ["O", 0.3898, 0.1112, 0.4257], ["La", 0.9084, 0.1935, 0.0458], ["La", 0.7812, 0.1231, 0.6982], ["La", 0.484, 0.6486, 0.5652], ["La", 0.4008, 0.9122, 0.101], ["Y", 0.0942, 0.9454, 0.268], ["O", 0.2064, 0.8282, 0.1575], ["O", 0.0521, 0.5047, 0.7108], ["O", 0.1519, 0.0072, 0.6793], ["O", 0.1629, 0.0678, 0.9408], ["O", 0.5336, 0.8438, 0.5544], ["O", 0.8836, 0.7466, 0.5323], ["O", 0.7302, 0.8064, 0.304], ["O", 0.171, 0.9651, 0.4361], ["La", 0.7983, 0.9338, 0.179], ["La", 0.7233, 0.3934, 0.8193], ["La", 0.5673, 0.1559, 0.9771], ["La", 0.6746, 0.4325, 0.5128], ["O", 0.9578, 0.1523, 0.573], ["O", 0.36, 0.2731, 0.5948], ["O", 0.4378, 0.9903, 0.9125], ["O", 0.7288, 0.5495, 0.1925], ["O", 0.5729, 0.5032, 0.6795], ["O", 0.9996, 0.5251, 0.4619], ["La", 0.3221, 0.1263, 0.8154], ["La", 0.3747, 0.9154, 0.4406], ["O", 0.6846, 0.2778, 0.6368], ["La", 0.7029, 0.3505, 0.2017], ["O", 0.4583, 0.6927, 0.0688], ["La", 0.3542, 0.3952, 0.4209], ["La", 0.5343, 0.9049, 0.7569], ["O", 0.8241, 0.3534, 0.3996], ["O", 0.4404, 0.8188, 0.2839], ["O", 0.3405, 0.5096, 0.5893], ["O", 0.5452, 0.2985, 0.4022]]}, "structure_after_r2scan": {"lattice_angstrom": [[12.216, 0.146, -0.691], [0.146, 11.899, -0.086], [-0.691, -0.086, 11.436]], "sites_fractional": [["La", 0.5663, 0.6604, 0.2576], ["La", 0.7146, 0.86, 0.5282], ["O", 0.4335, 0.5128, 0.2472], ["La", 0.3014, 0.6295, 0.8847], ["O", 0.8706, 0.9558, 0.6863], ["O", 0.0527, 0.308, 0.1167], ["O", 0.4636, 0.258, 0.892], ["La", 0.9536, 0.6408, 0.7354], ["O", 0.6961, 0.0689, 0.5249], ["La", 0.8479, 0.603, 0.4064], ["O", 0.0622, 0.0614, 0.1561], ["O", 0.2438, 0.82, 0.9208], ["La", 0.2625, 0.8627, 0.7173], ["O", 0.1514, 0.2343, 0.7091], ["O", 0.3679, 0.0285, 0.6629], ["O", 0.0961, 0.2814, 0.442], ["O", 0.9304, 0.5563, 0.2335], ["O", 0.3385, 0.5554, 0.6979], ["O", 0.3304, 0.0454, 0.1675], ["Y", 0.8075, 0.8853, 0.856], ["La", 0.0853, 0.8929, 0.0041], ["O", 0.451, 0.7563, 0.7974], ["La", 0.0621, 0.4192, 0.3014], ["O", 0.9509, 0.7697, 0.8987], ["La", 0.2127, 0.142, 0.534], ["O", 0.447, 0.5045, 0.9233], ["La", 0.0867, 0.4106, 0.9382], ["O", 0.7231, 0.8042, 0.0048], ["O", 0.6594, 0.5977, 0.4454], ["Y", 0.2003, 0.1705, 0.1173], ["La", 0.8184, 0.1544, 0.4005], ["La", 0.0083, 0.36, 0.6108], ["La", 0.5101, 0.1471, 0.5629], ["La", 0.395, 0.388, 0.0687], ["O", 0.9001, 0.9725, 0.3772], ["O", 0.6782, 0.0358, 0.836], ["O", 0.2253, 0.5355, 0.0379], ["La", 0.1933, 0.5976, 0.562], ["O", 0.7435, 0.2952, 0.9961], ["O", 0.2207, 0.5276, 0.36], ["O", 0.244, 0.2874, 0.9767], ["La", 0.2737, 0.6471, 0.2097], ["La", 0.0312, 0.1096, 0.7883], ["La", 0.9979, 0.8975, 0.558], ["O", 0.9124, 0.5323, 0.9196], ["O", 0.6865, 0.7999, 0.7243], ["O", 0.9296, 0.8405, 0.1525], ["La", 0.8748, 0.6657, 0.0707], ["O", 0.3182, 0.749, 0.5497], ["O", 0.1102, 0.7472, 0.6619], ["O", 0.5661, 0.0131, 0.1581], ["O", 0.8418, 0.4695, 0.6497], ["O", 0.92, 0.0249, 0.928], ["La", 0.5871, 0.6533, 0.9385], ["La", 0.466, 0.4031, 0.743], ["Y", 0.4664, 0.1459, 0.2573], ["O", 0.7881, 0.1353, 0.19], ["O", 0.3273, 0.2764, 0.2286], ["O", 0.9349, 0.2785, 0.8465], ["O", 0.5502, 0.2709, 0.1441], ["O", 0.3897, 0.0858, 0.4147], ["La", 0.9119, 0.1771, 0.0558], ["La", 0.7779, 0.1386, 0.71], ["La", 0.5016, 0.6641, 0.6149], ["La", 0.4013, 0.9, 0.0692], ["Y", 0.0515, 0.9311, 0.2757], ["O", 0.1702, 0.8187, 0.1889], ["O", 0.0972, 0.5097, 0.7556], ["O", 0.132, 0.0004, 0.6738], ["O", 0.1688, 0.0681, 0.941], ["O", 0.5251, 0.8662, 0.5421], ["O", 0.8815, 0.738, 0.55], ["O", 0.7182, 0.7881, 0.3189], ["O", 0.159, 0.9548, 0.4403], ["La", 0.7547, 0.9208, 0.1901], ["La", 0.7768, 0.4152, 0.8333], ["La", 0.5971, 0.1406, 0.9957], ["La", 0.6706, 0.4138, 0.5205], ["O", 0.9103, 0.1878, 0.5878], ["O", 0.3671, 0.2752, 0.5887], ["O", 0.4477, 0.012, 0.9143], ["O", 0.6858, 0.5641, 0.1139], ["O", 0.617, 0.5352, 0.7728], ["O", 0.0176, 0.5171, 0.4839], ["La", 0.3119, 0.1535, 0.8376], ["La", 0.3508, 0.8944, 0.4162], ["O", 0.6462, 0.2881, 0.6836], ["La", 0.7082, 0.3752, 0.1747], ["O", 0.4509, 0.7049, 0.0567], ["La", 0.3773, 0.3902, 0.3989], ["La", 0.5314, 0.9235, 0.7568], ["O", 0.7963, 0.3636, 0.3694], ["O", 0.4143, 0.7748, 0.2797], ["O", 0.4918, 0.4811, 0.543], ["O", 0.5457, 0.2665, 0.4108]]}, "run_times": ["r²SCAN and HSE06 on the channel's crystal in our DFT code (8 atoms): 26 s on 16 vCPUs (Intel Xeon).", "melt, quench and vibrations of the glass with PET-MAD, 6 runs (95 atoms): 1,788 to 1,852 s each on 4 vCPUs (AMD EPYC).", "r²SCAN relaxation of the glass in our DFT code, 6 runs (95 atoms): 297 to 774 s each on 16 vCPUs (AMD EPYC, Intel Xeon).", "levels of the glass in our DFT code, once with HSE06 and twice with dielectric-dependent PBE0, 6 runs (95 atoms): 332 to 578 s each on 16 vCPUs (AMD EPYC, Intel Xeon).", "melt and quench of the insulator on the channel with PET-MAD, 10 runs (204 atoms): 980 to 2,037 s each on 16 vCPUs (AMD EPYC).", "r²SCAN relaxation of the stack in our DFT code, 10 runs (204 atoms): 153 to 421 s each on 16 vCPUs (AMD EPYC, Intel Xeon)."]}